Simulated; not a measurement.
{"material": "amorphous Al₀.₆Si₀.₄O₁.₇ on InAs", "family": "amorphous insulators on silicon, germanium and other cubic channels", "design": {"channel": "InAs", "host": "Al", "guest": "Si", "share": 0.4, "nitrogen": 0}, "what": "band alignment of amorphous Al₀.₆Si₀.₄O₁.₇ and InAs(001), as the mean of 10 stacks", "method": "A stack is periodic, with two abrupt interfaces on InAs(001), and has no native oxide, interlayer, hydrogen or fixed charge. Both of the channel's faces end in In. The insulator has just enough extra anions to take the electrons of the faces' cut bonds. The insulator was melted and quenched between the faces by the learned potential PET-MAD, with every mass set to 25 u, under restraints that keep the channel whole, its back bonds free of anions, the anions apart and the film unpolarised. Then r²SCAN relaxed it for up to about eight steps at one k-point, with the channel's inner planes held, and lined up the two sides by the potentials at their atoms. The insulator's edges are medians over 6 cells of the glass alone, which PET-MAD quenched and r²SCAN relaxed. They are from PBE0 with 1/ε∞ of exact exchange, in one snapshot of PET-MAD's zero-point and 300 K vibrations. The channel's edges are HSE06's at r²SCAN's lattice, with the valence edge raised as spin–orbit coupling raises r²SCAN's. The code is our DFT code, but for the channel's lattice and spin–orbit shift and the glass's ε∞, which are VASP's. The optical permittivity is from r²SCAN in VASP.", "check_against_measurements": {"summary": "This method failed its check, against internal photoemission from one group on 12 channels and photoemission from seven groups on silicon. Between channels, a change in the insulator's conduction edge over the channel's valence edge was 0.68 eV off (root mean square), where 0.5 was allowed and predicting no change gives 0.70. A change of insulator was 0.69 eV off for electrons, against 0.64, and 0.87 for holes, against 0.92. Without silica, both were about twice as far off as predicting no change. Against internal photoemission, the conduction edges of insulators other than silica lay 0.5 eV too low on silicon, on average, and 0.5 eV too high on germanium. Barriers for holes were 0.7 eV too high on average, and Al₂O₃'s and HfO₂'s on silicon 0.9 to 2.3 eV too high. Nine of the alloy channels weren't compared, SiGe among them. The channel's gap, which the barrier for electrons subtracts, is unchecked, as are the density, the permittivity and the bonds.", "properties": {}}, "caveats": ["The potential feels no long-range field, and it sets where the ions near the interface end up, and so the interface's dipole. Melting eight pairs again in r²SCAN moved their mean barriers by up to 0.7 eV, and the standard errors leave that out.", "A stack has a gap if r²SCAN gives it over 0.3 eV at its one k-point. The others are averaged in, and the mean is unsound if they are the majority.", "By our own rule, a cell is partly crystallised if its cations' strongest Bragg peak is over half a perfect crystal's. Glassy ones have 0.15 to 0.4 of it, and some lie between.", "The hybrid's gaps of these glasses can miss those of real films by about 2 eV either way. Silica's is 9.9 eV against a measured 8.9 (Afanas'ev and Stesmans, 2000)."], "against_photoemission": "This very pair wasn't compared. In the check's Al₂O₃ on InAs, the insulator's conduction edge over the channel's valence edge is 0.26 eV above one group's measured value, and the barrier for holes is 0.80 eV above what follows from that group's gap of the insulator. This design may miss by another amount.", "percent_of_stacks_with_a_gap": 100.0, "channel_gap_ev": 0.236, "values": {"electron_barrier_ev": 4.294, "hole_barrier_ev": 3.61, "insulator_gap_ev": 8.14, "density_g_cm3": 2.423, "optical_permittivity": 2.313}, "standard_errors_of_sampling": {"electron_barrier_ev": 0.154, "hole_barrier_ev": 0.141, "insulator_gap_ev": 0.098, "density_g_cm3": 0.053, "optical_permittivity": 0.035}, "standard_deviation_between_stacks_ev": 0.435, "with_the_glass_edges_from": {"r2scan": {"electron_barrier_ev": 3.313, "hole_barrier_ev": 1.269}, "hse06": {"electron_barrier_ev": 3.556, "hole_barrier_ev": 2.135}, "dielectric_dependent_pbe0_at_rest": {"electron_barrier_ev": 4.458, "hole_barrier_ev": 3.747}}, "partly_crystallised_but_counted_with_the_rest": {"stacks": "0 of 10", "cells_of_the_glass": "0 of 6"}, "definitions": "The barrier for holes is the channel's valence edge less the insulator's, and that for electrons is the insulator's conduction edge less the channel's. By our own rule, the glass's valence edge passes over one filled level for every 20 anions, which in oxides usually puts it 0.2 to 0.7 eV under the highest, and with nitrogen can put it further. Its conduction edge passes over up to as many empty levels that are spread over fewer than ten atoms.", "run_times": ["r²SCAN and HSE06 on the channel's crystal in our DFT code (8 atoms): 52 s on 16 vCPUs (AMD EPYC).", "melt, quench and vibrations of the glass with PET-MAD, 6 runs (116 atoms): 2,317 to 2,415 s each on 4 vCPUs (AMD EPYC).", "r²SCAN relaxation of the glass in our DFT code, 6 runs (116 atoms): 118 to 211 s each on 16 vCPUs (AMD EPYC, Intel Xeon).", "levels of the glass in our DFT code, once with HSE06 and twice with dielectric-dependent PBE0, 6 runs (116 atoms): 167 to 314 s each on 16 vCPUs (AMD EPYC, Intel Xeon).", "melt and quench of the insulator on the channel with PET-MAD, 10 runs (281 atoms): 688 to 1,924 s each on 16 vCPUs (AMD EPYC, Intel Xeon).", "r²SCAN relaxation of the stack in our DFT code, 10 runs (281 atoms): 250 to 526 s each on 16 vCPUs (AMD EPYC, Intel Xeon)."]}